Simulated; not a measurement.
{"formula": "Na2LiScCl6", "space_group": "R3", "property": "refractive index and optical absorption", "method": {"name": "r²SCAN by independent particles, moved to HSE06's gap, without excitons, local fields, phonons or spin–orbit coupling", "program": "dft", "known_error": "In our tests on 54 crystals with direct gaps over 1.2 eV, it missed the refractive index measured below the gap by 3% on average, while Abbe numbers were about a quarter too high, and absorption near the edge was often only half the measured."}, "notes": ["The onsets rest on HSE06's gap, which is too narrow in such halides, and leave out excitons, which lower a real edge and so take back part of that error. In our tests on five, that gap lay from 1.5 eV under the measured edge of absorption to 0.3 above it.", "The remaining notes are on the crystal's structure and ground state.", "The gap of a halide in r²SCAN is typically 25 to 35% too narrow, by our tests."], "structure": {"cell": {"a": 6.719, "c": 17.669}, "sites": [["Na", "3a", 0, 0, 0], ["Na", "3a", 0, 0, 0.4934], ["Li", "3a", 0, 0, 0.2086], ["Sc", "3a", 0, 0, 0.6975], ["Cl", "9b", 0.0028, 0.387, 0.4412], ["Cl", "9b", 0.0568, 0.7057, 0.2774]], "relaxed_in": "r²SCAN", "starting_structure": "a calculated one from the Alexandria database"}, "values": {"refractive_index_at_long_wavelengths": 1.7, "electronic_permittivity": 2.88, "refractive_index_at_589_nm": 1.72, "refractive_index_at_589_nm_by_polarisation": {"across c": 1.72, "along c": 1.73}, "birefringence_at_long_wavelengths": 0.0, "birefringence_at_589_nm": 0.0, "abbe_number": 35, "onset_of_direct_absorption_at_1_per_μm_eV": 5.68, "onset_above_band_gap_eV": 0.06, "onset_of_direct_absorption_at_10_per_μm_eV": 5.74, "direct_absorption_at_589_nm_per_μm": 0, "efficiency_of_an_ideal_solar_cell_0.5_μm_thick_by_direct_absorption_percent": 0.0}, "ground_state": {"method": "r²SCAN", "program": "dft", "energy_above_hull_meV_per_atom": 11, "magnetic_order": "none"}, "notes_on_the_results": {"notes": ["Every transition is moved up by 1.15 eV, which makes the least direct gap 5.67 eV, as in HSE06. The band gap in HSE06 is 5.62 eV, and without phonons nothing is absorbed between the two.", "The transition across r²SCAN's least direct gap, at Γ, is weak: its Kane energy 2|p|²/m is 0.48 eV, as a mean over polarisations (0.00 across c and 1.5 along c). The first transition at that point whose mean Kane energy is 1 eV or more lies 0.15 eV higher. But absorption is strong just above that gap, so the transition across the least direct gap doesn't describe the edge.", "The polarisations' onsets lie close together: their spread, from where one reaches 1 per μm to where all do, is 0.02 eV.", "Up to 13 eV, the mean ε₂, smoothed by 0.1 eV, has peaks of 3.5 at 6.0 eV, 2.9 at 7.3 eV and 2.5 at 8.5 eV."]}, "run_times": {"this_property": ["HSE06 single point with band energies (10 atoms, 3×3×3 k-mesh, bands at 3 k-points): 9 s on 16 vCPUs (AMD EPYC).", "r²SCAN single point with independent-particle optics (10 atoms, 98 k-points, 86 bands, k·p interpolation between the k-points): 54 s on 4 vCPUs (Intel Xeon).", "r²SCAN single point with independent-particle optics (10 atoms, 98 k-points, 1 k-point for the optics, 30 empty bands): 30 s on 4 vCPUs (Intel Xeon).", "Together these used 8.0 vCPU-minutes."]}}